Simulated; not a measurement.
{"formula": "CrMnIr2", "space_group": "P4/mmm", "property": "magnetic moments under pressure", "method": {"name": "r²SCAN, from cells of slightly less and more volume with the shape and atoms relaxed, at 0 K", "program": "dft", "known_error": "In our tests of r²SCAN on three strongly magnetic metals, the net moment's fall with pressure was within 12% of the measured one in two of them, but three times too small in YFe₂, and in 29 crystals whose d ln m/d ln V was 1 or more, another meta-GGA found no magnetic order in half, and typically differed by a factor of two in the rest."}, "notes": ["r²SCAN can give V, Cr or Mn moments that are too large, or that the real metal lacks, and may then make it far too soft. In one test, on ten metals in which a third or more of the atoms were of those elements and had at least 1 μB, three bulk moduli were 24 to 43% below the measured ones, and the rest within 18%.", "The values leave out spin–orbit coupling.", "The remaining notes are on the crystal's structure and ground state.", "r²SCAN can give a metal moments that are too large, or that the real one lacks, and can choose the wrong order."], "structure": {"cell": {"a": 3.84, "c": 3.678}, "sites": [["Cr", "1a", 0, 0, 0], ["Mn", "1c", 0.5, 0.5, 0], ["Ir", "2e", 0, 0.5, 0.5]], "relaxed_in": "r²SCAN", "starting_structure": "a calculated one from the Alexandria database"}, "values": {"log_moment_slope_with_log_volume": 1.24, "hydrostatic_bulk_modulus_GPa": 226}, "ground_state": {"method": "r²SCAN", "program": "dft", "energy_above_hull_meV_per_atom": 0, "magnetic_order": "ferrimagnetic"}, "notes_on_the_results": {"notes": ["With 2% less and more volume (steps of 0.02 in ln V), and the shape and atoms relaxed, in the same magnetic order, the pressure changes by +4.76 and −4.30 GPa, which is a bulk modulus of 226 GPa. Each 1% of volume changes a by 0.33% and c by 0.35%.", "The integral of the spin density's size, which is 1.74 μB per atom, changes by −2.50% when squeezed and by +2.45% when stretched, so d ln m/d ln V is 1.24. The net moment changes by +0.012 and −0.012 μB per formula unit."]}, "run_times": {"this_property": ["r²SCAN relaxation in a fixed cell, 5 runs (4 atoms, 3,744 k-points, spin-polarised, 1 step): 9 to 12 s each on 16 vCPUs (AMD EPYC), summing to 53 s."]}}